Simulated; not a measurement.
{"formula": "ScMgZn17", "space_group": "R3m", "property": "relaxed structure and formation energy", "method": {"name": "r²SCAN", "program": "dft", "known_error": "On alloys and other crystals with few anions or none in our tests, it missed measured formation enthalpies by 0.05 eV per atom and volumes by 1.5% on average. Its competing phases and elements may have used any of our builds. Put on one zero, their energies agreed within 0.13 meV per atom in nine of ten, but about one magnetic run in fifty ended in another state."}, "notes": ["The hull is built from a list of measured and predicted phases of these elements, in the same method. Most of those were relaxed by a learned potential and then loosely by DFT, which in a few left the potential's cell as it was.", "In our tests the cohesive energies of 22 transition metals missed by 0.4 eV per atom on average, and a compound carries its elements' errors in proportion.", "The states at the Fermi level are averaged over about 0.1 eV.", "A label such as Zn1 counts that element's sites, in the structure's order.", "The formation energy is relative to hcp Sc (ferromagnetic in r²SCAN, unlike the real metal; the moments lower that metal by about 40 meV per Sc atom), hcp Mg and hcp Zn.", "Our list of phases has no other structure of this formula, so none was compared."], "structure": {"cell": {"a": 8.748, "c": 12.951}, "sites": [["Sc", "3a", 0, 0, -0.0004], ["Mg", "3a", 0, 0, 0.3023], ["Zn", "3a", 0, 0, 0.5632], ["Zn", "3a", 0, 0, 0.7662], ["Zn", "9b", 0.1612, 0.8388, 0.1508], ["Zn", "9b", 0.1684, 0.8316, 0.5012], ["Zn", "9b", 0.1691, 0.8309, 0.8443], ["Zn", "18c", 0.0298, 0.3608, 0.3322]], "relaxed_in": "r²SCAN", "before_relaxation": {"source": "a calculated one from the Alexandria database", "space_group": "R3m", "cell": {"a": 8.886, "c": 13.157}, "sites": [["Sc", "3a", 0, 0, 0], ["Mg", "3a", 0, 0, 0.3004], ["Zn", "3a", 0, 0, 0.559], ["Zn", "3a", 0, 0, 0.7656], ["Zn", "9b", 0.1615, 0.8385, 0.1507], ["Zn", "9b", 0.169, 0.831, 0.5023], ["Zn", "9b", 0.1704, 0.8296, 0.8445], ["Zn", "18c", 0.0282, 0.3587, 0.3327]]}}, "values": {"formation_energy_eV_per_atom": -0.118, "energy_above_hull_meV_per_atom": 22, "cohesive_energy_eV_per_atom": 1.74, "band_gap_eV": 0.0, "states_at_fermi_level_per_eV_per_atom": 0.23, "unenhanced_sommerfeld_coefficient_mJ_per_K2_per_mol_of_atoms": 0.55, "density_g_per_cm3": 6.85, "volume_Å3_per_atom": 15.06, "magnetic_order": "none", "dimensions_of_bonding": 3, "is_polar": true, "nearest_neighbours_Å": {"Zn–Zn": 2.49, "Mg–Zn": 2.97, "Sc–Zn": 3.02}, "neighbours": {"Sc": "19 Zn at 3.02 to 3.39 Å", "Mg": "16 Zn at 2.97 to 3.51 Å", "Zn1": "13 Zn at 2.63 to 2.98 Å and 1 Mg at 3.38 Å", "Zn2": "13 Zn at 2.63 to 2.97 Å and 1 Sc at 3.02 Å", "Zn3": "9 Zn at 2.49 to 2.80 Å, 1 Sc at 3.13 Å and 2 Mg at 3.13 and 3.51 Å", "Zn4": "10 Zn at 2.53 to 2.67 Å and 1 Sc at 3.29 Å", "Zn5": "9 Zn at 2.49 to 2.75 Å, 1 Mg at 2.97 Å and 2 Sc at 3.26 and 3.39 Å [icosahedron]", "Zn6": "10 Zn at 2.53 to 2.98 Å, 1 Mg at 3.06 Å and 1 Sc at 3.06 Å"}, "shortest_distances_of_other_pairs_Å": {"Sc–Mg": 3.92}, "lowest_mixture_of_other_formulas": [{"formula": "ScZn12", "space_group": "I4/mmm", "share_of_atoms": 0.684, "formation_energy_eV_per_atom": -0.163, "structure_is_from": "the Materials Project"}, {"formula": "Mg2Zn11", "space_group": "Pm-3", "share_of_atoms": 0.293, "formation_energy_eV_per_atom": -0.084, "structure_is_from": "the Materials Project"}, {"formula": "MgZn2", "space_group": "P6_3/mmc", "share_of_atoms": 0.023, "formation_energy_eV_per_atom": -0.165, "structure_is_from": "the Materials Project"}], "energy_above_that_mixture_meV_per_atom": 22}, "notes_on_the_results": {"notes": ["DFT reaches this structure both by itself and after a learned potential has taken the relaxation's first steps. No distortion of lower symmetry was looked for, except any that an order of spins or orbitals brings, so the crystal may be unstable against one.", "No lower state came from starting with parallel or opposed spins."]}, "run_times": {"relaxation_and_ground_state": ["The learned potential PET-MAD, first guess at the structure, which DFT may not use (19 atoms): 12 s on 4 vCPUs (Intel Xeon).", "r²SCAN single point, 4 runs (19 atoms): from 15 s (112 k-points, light settings) to 23 s (128 k-points, light settings) on 4 vCPUs (AMD EPYC), summing to 81 s.", "r²SCAN single point, 6 runs: from 10 s (19 atoms, 112 k-points, spin-polarised, light settings) to 35 s (38 atoms, 64 k-points, spin-polarised, light settings) on 16 vCPUs, summing to 1.8 min.", "r²SCAN relaxation, 3 runs (19 atoms): from 11 s (50 k-points, 4 steps) to 27 s (400 k-points, 4 steps) on 16 vCPUs (AMD EPYC), summing to 58 s.", "r²SCAN single point with band energies (19 atoms, 175 k-points, bands at 98 k-points): 22 s on 16 vCPUs (AMD EPYC).", "Together these used 57 vCPU-minutes."]}}